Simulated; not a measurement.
{"material": "monolayer ZrS₂ on Al(110)", "family": "contacts to monolayer semiconductors", "design": {"channel": "ZrS2", "contact": "Al", "face": "(110)"}, "system": "monolayer ZrS₂ on Al(110)", "channel": "ZrS₂", "contact": "Al", "contact_structure": "fcc", "contact_face": "(110)", "method": "One unstrained sheet on a slab of the contact, relaxed in r²SCAN+rVV10 by our DFT code, with 0.1 eV of Gaussian smearing, from a structure that the learned potential PET-MAD had chosen and relaxed. The Fermi level and the electrostatic potential are from r²SCAN+rVV10 single points in our DFT code. The work of separation is from r²SCAN+rVV10 single points on the whole and its two parts, in our DFT code. The free sheet's HSE06 band edges, from our DFT code, with corrections for spin–orbit coupling and the k-mesh from r²SCAN+rVV10 in VASP 6.6.1 (our patched build), are placed by the electrostatic potential at the sheet's innermost atoms. The values are the cells' weighted mean. The sheet can shift the work function even of this contact's underside, so that is taken from a single point on each bare slab, with the contact's atoms left in place, in r²SCAN+rVV10 in our DFT code. The change in the vacuum level is counted from that bare underside too, so it includes any change that the sheet makes by moving the contact's top atoms.", "check_against_measurements": {"summary": "Against published spectra of 18 monolayers on clean conductors (such as those of Bruix et al.), hole barriers were 0.20 eV off (root mean square, and 0.64 at worst), and the change from one channel to another 0.13 eV off, while three monolayer transistors' electron barriers (Xing et al. and Liu et al.) were 0.16 to 0.63 eV under the calculated ones. The change from one contact to another is much less sure: in those spectra it was 0.23 eV off, no better than predicting no change (0.20), and in devices, mostly of thicker flakes that were calculated as one sheet, it was 0.34 eV off against 0.42, a gain that rests on one laboratory's series, with only 5 of 14 large calculated changes measured at half their size or more. One more measured contact gave no result, as its relaxation didn't settle. A later comparison, with one spectrum each of MoSSe, WSSe, PtTe₂, phosphorene, arsenene and PbI₂ (such as that of Sakano et al.), was worse: their hole barriers were 0.38 eV off (0.73 for phosphorene), and a change of channel 0.41 eV, against 0.73 for predicting none. Beyond those, only the dichalcogenides of Mo and W, PtSe₂, InSe and GaSe were compared. The other properties, the metallic compounds and most of the other contacts weren't.", "properties": {"electron barrier": {"bar": "missed, with an error of 0.23 eV in a change of contact in spectra, against 0.20 for predicting no change, though it met the bar in devices and, over all the spectra, for a change of channel", "least_change_taken_as_resolved": "0.45 eV"}, "hole barrier": {"bar": "missed, with an error of 0.23 eV in a change of contact in spectra, against 0.20 for predicting no change, though it met the bar in devices and, over all the spectra, for a change of channel", "least_change_taken_as_resolved": "0.45 eV"}}, "failed": {"a barrier's change between two contacts, against spectra": "an error in a change of 0.23 eV, against a bar of 0.40 and 0.20 for predicting no change, though it beat that against devices"}}, "limits": "This is an ideal, clean and static contact to an undoped sheet, unlike a metal that is evaporated straight onto one. The free sheet's edges are moved rigidly, which leaves out the contact's screening of the gap and the mixing of their states. Barriers read from transistors can be far lower. Only pure Fe, Co and Ni have spin, and no charge density wave is looked for, though a contact's free top layer can relax into one. A thin slab's work function and the change in its vacuum level swing with its thickness, and the sheet can settle differently on each slab. Here the two slabs' changes are 0.03 eV apart (0.8% of the work function).", "caution": "Some of these results are doubtful; see the notes after them.", "definitions": "The electron barrier is the sheet's conduction edge less the Fermi level, and the hole barrier the Fermi level less its valence edge. The spacing is between the two facing planes of atoms. The work of separation parts the two without letting either relax.", "free_sheet": {"structure": "1T", "lattice_A": [3.678, 3.678], "ionisation_energy_eV": 7.059, "electron_affinity_eV": 5.073}, "values": {"electron_barrier_eV": null, "hole_barrier_eV": null, "work_function_of_slab_underside_eV": 4.062, "vacuum_level_change_on_adding_sheet_eV": 1.157, "rigid_work_of_separation_J_per_m2": 0.942, "spacing_between_outer_planes_A": 2.325}, "cells": [{"contact_thickness": "6 planes", "contact_strains": [-0.002, -0.031], "area_A2": 152.31, "weight": 0.5, "values": {"electron_barrier_eV": null, "hole_barrier_eV": null, "work_function_of_slab_underside_eV": 4.076, "vacuum_level_change_on_adding_sheet_eV": 1.14, "rigid_work_of_separation_J_per_m2": 0.995, "spacing_between_outer_planes_A": 2.292}, "largest_force_eV_per_A": 0.018, "structure_from_learned_potential": {"cell_A": [[-1.839, 9.556, 0.0], [-14.712, -6.371, 0.0], [0.0, 0.0, 26.468]], "symbols": ["Zr", "S", "S", "Zr", "S", "S", "Zr", "S", "S", "Zr", "S", "S", "Zr", "S", "S", "Zr", "S", "S", "Zr", "S", "S", "Zr", "S", "S", "Zr", "S", "S", "Zr", "S", "S", "Zr", "S", "S", "Zr", "S", "S", "Zr", "S", "S", "Al", "Al", "Al", "Al", "Al", "Al", "Al", "Al", "Al", "Al", "Al", "Al", "Al", "Al", "Al", "Al", "Al", "Al", "Al", "Al", "Al", "Al", "Al", "Al", "Al", "Al", "Al", "Al", "Al", "Al", "Al", "Al", "Al", "Al", "Al", "Al", "Al", "Al", "Al", "Al", "Al", "Al", "Al", "Al", "Al", "Al", "Al", "Al", "Al", "Al", "Al", "Al", "Al", "Al", "Al", "Al", "Al", "Al", "Al", "Al", "Al", "Al", "Al", "Al", "Al", "Al", "Al", "Al", "Al", "Al", "Al", "Al", "Al", "Al", "Al", "Al", "Al", "Al", "Al", "Al", "Al", "Al", "Al", "Al"], "positions_A": [[-16.284, 3.087, 17.912], [-16.314, 5.239, 19.298], [-14.423, 4.096, 16.398], [-18.177, 6.334, 17.905], [-18.109, 8.424, 19.372], [-16.336, 7.36, 16.321], [-12.614, 3.075, 17.938], [-12.638, 5.196, 19.371], [-10.684, 4.139, 16.471], [-14.442, 6.221, 17.885], [-14.486, 8.356, 19.304], [-12.533, 7.235, 16.397], [-16.319, 9.467, 17.881], [-16.298, 11.573, 19.344], [-14.378, 10.507, 16.396], [-10.751, 6.263, 18.008], [-10.768, 8.382, 19.43], [-8.887, 7.364, 16.49], [-12.591, 9.384, 17.964], [-12.64, 11.518, 19.382], [-10.74, 10.459, 16.46], [-7.118, 6.286, 18.06], [-7.092, 8.415, 19.468], [-5.336, 7.37, 16.505], [-8.914, 9.481, 18.034], [-8.91, 11.596, 19.462], [-7.106, 10.6, 16.465], [-10.763, 12.6, 18.041], [-10.784, 14.731, 19.457], [-8.965, 13.7, 16.504], [-3.414, 6.321, 17.994], [-3.414, 8.46, 19.386], [-1.621, 7.35, 16.415], [-5.302, 9.522, 18.012], [-5.234, 11.643, 19.421], [-3.519, 10.556, 16.422], [-7.088, 12.703, 18.024], [-7.08, 14.814, 19.454], [-5.318, 13.805, 16.416], [0.038, -0.039, 13.992], [-0.905, 4.726, 14.044], [-2.448, 1.079, 14.105], [-3.375, 5.758, 14.172], [-5.005, 2.137, 14.186], [-6.626, -1.422, 14.169], [-5.854, 7.035, 14.157], [-7.456, 3.485, 14.16], [-9.072, -0.08, 14.161], [-10.678, -3.682, 14.134], [-10.064, 4.582, 14.14], [-11.633, 0.969, 14.086], [-13.157, -2.689, 14.011], [-14.091, 2.1, 13.973], [-12.655, -5.05, 12.741], [-13.62, -0.331, 12.749], [-0.457, 2.368, 12.755], [-1.404, 7.106, 12.757], [-2.973, 3.432, 12.795], [-4.54, -0.18, 12.813], [-3.862, 8.256, 12.8], [-5.43, 4.644, 12.803], [-7.03, 1.031, 12.787], [-8.627, -2.581, 12.784], [-7.95, 5.811, 12.815], [-9.525, 2.238, 12.813], [-11.093, -1.372, 12.775], [-12.04, 3.353, 12.783], [-10.64, -3.868, 11.223], [-11.56, 0.91, 11.223], [-13.136, -2.73, 11.223], [-14.056, 2.048, 11.223], [-0.92, 4.778, 11.223], [-2.496, 1.138, 11.223], [0.0, 0.0, 11.223], [-3.415, 5.916, 11.223], [-4.992, 2.275, 11.223], [-6.568, -1.365, 11.223], [-5.911, 7.053, 11.223], [-7.488, 3.413, 11.223], [-9.064, -0.228, 11.223], [-9.984, 4.55, 11.223], [-8.604, -2.616, 9.848], [-9.524, 2.162, 9.848], [-11.1, -1.479, 9.848], [-12.02, 3.299, 9.848], [-13.596, -0.341, 9.848], [-0.46, 2.389, 9.848], [-12.676, -5.119, 9.848], [-1.379, 7.167, 9.848], [-2.956, 3.527, 9.848], [-4.532, -0.114, 9.848], [-3.875, 8.305, 9.848], [-5.452, 4.664, 9.848], [-7.028, 1.024, 9.848], [-7.947, 5.802, 9.848], [-6.568, -1.365, 8.348], [-7.488, 3.413, 8.348], [-9.064, -0.228, 8.348], [-9.984, 4.55, 8.348], [-11.56, 0.91, 8.348], [-13.136, -2.73, 8.348], [-10.64, -3.868, 8.348], [-14.056, 2.048, 8.348], [-0.92, 4.778, 8.348], [-2.496, 1.138, 8.348], [0.0, 0.0, 8.348], [-3.415, 5.916, 8.348], [-4.992, 2.275, 8.348], [-5.911, 7.053, 8.348], [-4.532, -0.114, 7.0], [-5.452, 4.664, 7.0], [-7.028, 1.024, 7.0], [-7.947, 5.802, 7.0], [-9.524, 2.162, 7.0], [-11.1, -1.479, 7.0], [-8.604, -2.616, 7.0], [-12.02, 3.299, 7.0], [-13.596, -0.341, 7.0], [-0.46, 2.389, 7.0], [-12.676, -5.119, 7.0], [-1.379, 7.167, 7.0], [-2.956, 3.527, 7.0], [-3.875, 8.305, 7.0]]}, "structure_after_dft": {"cell_A": [[-1.839, 9.556, 0.0], [-14.712, -6.371, 0.0], [0.0, 0.0, 26.468]], "symbols": ["Zr", "S", "S", "Zr", "S", "S", "Zr", "S", "S", "Zr", "S", "S", "Zr", "S", "S", "Zr", "S", "S", "Zr", "S", "S", "Zr", "S", "S", "Zr", "S", "S", "Zr", "S", "S", "Zr", "S", "S", "Zr", "S", "S", "Zr", "S", "S", "Al", "Al", "Al", "Al", "Al", "Al", "Al", "Al", "Al", "Al", "Al", "Al", "Al", "Al", "Al", "Al", "Al", "Al", "Al", "Al", "Al", "Al", "Al", "Al", "Al", "Al", "Al", "Al", "Al", "Al", "Al", "Al", "Al", "Al", "Al", "Al", "Al", "Al", "Al", "Al", "Al", "Al", "Al", "Al", "Al", "Al", "Al", "Al", "Al", "Al", "Al", "Al", "Al", "Al", "Al", "Al", "Al", "Al", "Al", "Al", "Al", "Al", "Al", "Al", "Al", "Al", "Al", "Al", "Al", "Al", "Al", "Al", "Al", "Al", "Al", "Al", "Al", "Al", "Al", "Al", "Al", "Al", "Al", "Al"], "positions_A": [[-16.268, 3.102, 17.872], [-16.309, 5.246, 19.267], [-14.413, 4.12, 16.361], [-18.165, 6.358, 17.889], [-18.102, 8.45, 19.347], [-16.321, 7.373, 16.273], [-12.608, 3.074, 17.889], [-12.622, 5.197, 19.333], [-10.675, 4.146, 16.409], [-14.424, 6.231, 17.874], [-14.481, 8.374, 19.27], [-12.541, 7.242, 16.357], [-16.312, 9.491, 17.846], [-16.293, 11.596, 19.311], [-14.354, 10.506, 16.352], [-10.742, 6.25, 17.958], [-10.747, 8.376, 19.385], [-8.876, 7.374, 16.426], [-12.572, 9.392, 17.949], [-12.625, 11.534, 19.335], [-10.737, 10.453, 16.409], [-7.095, 6.305, 18.014], [-7.067, 8.42, 19.419], [-5.322, 7.378, 16.439], [-8.902, 9.471, 17.988], [-8.894, 11.591, 19.412], [-7.091, 10.611, 16.408], [-10.739, 12.61, 18.0], [-10.762, 14.737, 19.4], [-8.955, 13.698, 16.44], [-3.399, 6.33, 17.956], [-3.403, 8.467, 19.338], [-1.606, 7.362, 16.371], [-5.282, 9.546, 17.978], [-5.222, 11.652, 19.388], [-3.508, 10.579, 16.366], [-7.078, 12.703, 17.981], [-7.067, 14.815, 19.4], [-5.296, 13.814, 16.372], [0.03, -0.032, 13.979], [-0.893, 4.73, 14.036], [-2.439, 1.092, 14.089], [-3.386, 5.756, 14.156], [-5.002, 2.136, 14.164], [-6.616, -1.43, 14.146], [-5.857, 7.043, 14.134], [-7.461, 3.475, 14.143], [-9.076, -0.091, 14.153], [-10.671, -3.695, 14.124], [-10.056, 4.564, 14.12], [-11.641, 0.952, 14.084], [-13.161, -2.696, 14.013], [-14.091, 2.08, 13.94], [-12.66, -5.065, 12.704], [-13.613, -0.342, 12.712], [-0.455, 2.377, 12.717], [-1.406, 7.116, 12.701], [-2.968, 3.455, 12.729], [-4.532, -0.163, 12.754], [-3.865, 8.261, 12.755], [-5.435, 4.638, 12.761], [-7.032, 1.019, 12.75], [-8.621, -2.595, 12.742], [-7.947, 5.804, 12.761], [-9.531, 2.213, 12.755], [-11.096, -1.398, 12.724], [-12.036, 3.336, 12.739], [-10.64, -3.868, 11.218], [-11.56, 0.91, 11.218], [-13.136, -2.73, 11.218], [-14.056, 2.048, 11.218], [-0.92, 4.778, 11.218], [-2.496, 1.138, 11.218], [0.0, 0.0, 11.218], [-3.415, 5.916, 11.218], [-4.992, 2.275, 11.218], [-6.568, -1.365, 11.218], [-5.911, 7.053, 11.218], [-7.488, 3.413, 11.218], [-9.064, -0.228, 11.218], [-9.984, 4.55, 11.218], [-8.604, -2.616, 9.876], [-9.524, 2.162, 9.876], [-11.1, -1.479, 9.876], [-12.02, 3.299, 9.876], [-13.596, -0.341, 9.876], [-0.46, 2.389, 9.876], [-12.676, -5.119, 9.876], [-1.379, 7.167, 9.876], [-2.956, 3.527, 9.876], [-4.532, -0.114, 9.876], [-3.875, 8.305, 9.876], [-5.452, 4.664, 9.876], [-7.028, 1.024, 9.876], [-7.947, 5.802, 9.876], [-6.568, -1.365, 8.408], [-7.488, 3.413, 8.408], [-9.064, -0.228, 8.408], [-9.984, 4.55, 8.408], [-11.56, 0.91, 8.408], [-13.136, -2.73, 8.408], [-10.64, -3.868, 8.408], [-14.056, 2.048, 8.408], [-0.92, 4.778, 8.408], [-2.496, 1.138, 8.408], [0.0, 0.0, 8.408], [-3.415, 5.916, 8.408], [-4.992, 2.275, 8.408], [-5.911, 7.053, 8.408], [-4.532, -0.114, 7.079], [-5.452, 4.664, 7.079], [-7.028, 1.024, 7.079], [-7.947, 5.802, 7.079], [-9.524, 2.162, 7.079], [-11.1, -1.479, 7.079], [-8.604, -2.616, 7.079], [-12.02, 3.299, 7.079], [-13.596, -0.341, 7.079], [-0.46, 2.389, 7.079], [-12.676, -5.119, 7.079], [-1.379, 7.167, 7.079], [-2.956, 3.527, 7.079], [-3.875, 8.305, 7.079]]}}, {"contact_thickness": "7 planes", "contact_strains": [-0.002, -0.031], "area_A2": 152.31, "weight": 0.5, "values": {"electron_barrier_eV": null, "hole_barrier_eV": null, "work_function_of_slab_underside_eV": 4.047, "vacuum_level_change_on_adding_sheet_eV": 1.173, "rigid_work_of_separation_J_per_m2": 0.889, "spacing_between_outer_planes_A": 2.359}, "largest_force_eV_per_A": 0.038, "structure_from_learned_potential": {"cell_A": [[-1.839, 9.556, 0.0], [-14.712, -6.371, 0.0], [0.0, 0.0, 27.938]], "symbols": ["Zr", "S", "S", "Zr", "S", "S", "Zr", "S", "S", "Zr", "S", "S", "Zr", "S", "S", "Zr", "S", "S", "Zr", "S", "S", "Zr", "S", "S", "Zr", "S", "S", "Zr", "S", "S", "Zr", "S", "S", "Zr", "S", "S", "Zr", "S", "S", "Al", "Al", "Al", "Al", "Al", "Al", "Al", "Al", "Al", "Al", "Al", "Al", "Al", "Al", "Al", "Al", "Al", "Al", "Al", "Al", "Al", "Al", "Al", "Al", "Al", "Al", "Al", "Al", "Al", "Al", "Al", "Al", "Al", "Al", "Al", "Al", "Al", "Al", "Al", "Al", "Al", "Al", "Al", "Al", "Al", "Al", "Al", "Al", "Al", "Al", "Al", "Al", "Al", "Al", "Al", "Al", "Al", "Al", "Al", "Al", "Al", "Al", "Al", "Al", "Al", "Al", "Al", "Al", "Al", "Al", "Al", "Al", "Al", "Al", "Al", "Al", "Al", "Al", "Al", "Al", "Al", "Al", "Al", "Al", "Al", "Al", "Al", "Al", "Al", "Al", "Al", "Al", "Al", "Al", "Al", "Al", "Al", "Al"], "positions_A": [[-28.279, -1.605, 19.511], [-28.23, 0.524, 20.914], [-26.505, -0.539, 17.937], [-30.071, 1.584, 19.5], [-30.06, 3.696, 20.932], [-28.288, 2.696, 17.909], [-24.567, -1.611, 19.416], [-24.579, 0.534, 20.81], [-22.743, -0.581, 17.879], [-26.452, 1.612, 19.426], [-26.382, 3.721, 20.856], [-24.647, 2.639, 17.835], [-28.244, 4.788, 19.476], [-28.233, 6.91, 20.891], [-26.476, 5.86, 17.874], [-22.72, 1.53, 19.37], [-22.767, 3.677, 20.763], [-20.83, 2.537, 17.876], [-24.611, 4.776, 19.344], [-24.563, 6.867, 20.815], [-22.721, 5.813, 17.804], [-19.042, 1.541, 19.452], [-19.072, 3.662, 20.876], [-17.141, 2.613, 17.963], [-20.88, 4.673, 19.388], [-20.928, 6.807, 20.809], [-18.987, 5.713, 17.902], [-22.747, 7.92, 19.37], [-22.75, 10.029, 20.827], [-20.797, 8.966, 17.917], [-15.374, 1.524, 19.527], [-15.375, 3.656, 20.938], [-13.592, 2.62, 17.975], [-17.19, 4.736, 19.501], [-17.193, 6.853, 20.927], [-15.357, 5.84, 17.955], [-19.03, 7.855, 19.484], [-19.07, 9.991, 20.897], [-17.21, 8.94, 17.955], [-0.074, -0.006, 15.622], [-0.916, 4.891, 15.628], [-2.524, 1.309, 15.625], [-3.504, 5.962, 15.58], [-5.027, 2.316, 15.519], [-6.558, -1.36, 15.463], [-5.963, 7.164, 15.504], [-7.489, 3.39, 15.476], [-9.031, -0.27, 15.541], [-10.577, -3.901, 15.591], [-9.923, 4.441, 15.568], [-11.54, 0.766, 15.64], [-13.173, -2.822, 15.635], [-14.005, 2.078, 15.62], [-12.68, -5.146, 14.271], [-13.59, -0.346, 14.254], [-0.476, 2.407, 14.244], [-1.387, 7.211, 14.272], [-2.956, 3.612, 14.245], [-4.518, -0.033, 14.203], [-3.9, 8.348, 14.242], [-5.476, 4.686, 14.221], [-7.031, 1.02, 14.2], [-8.59, -2.647, 14.24], [-7.952, 5.794, 14.187], [-9.539, 2.089, 14.214], [-11.11, -1.55, 14.254], [-11.993, 3.273, 14.259], [-10.64, -3.868, 12.713], [-11.56, 0.91, 12.713], [-13.136, -2.73, 12.713], [-14.056, 2.048, 12.713], [-0.92, 4.778, 12.713], [-2.496, 1.138, 12.713], [0.0, 0.0, 12.713], [-3.415, 5.916, 12.713], [-4.992, 2.275, 12.713], [-6.568, -1.365, 12.713], [-5.911, 7.053, 12.713], [-7.488, 3.413, 12.713], [-9.064, -0.228, 12.713], [-9.984, 4.55, 12.713], [-8.604, -2.616, 11.272], [-9.524, 2.162, 11.272], [-11.1, -1.479, 11.272], [-12.02, 3.299, 11.272], [-13.596, -0.341, 11.272], [-0.46, 2.389, 11.272], [-12.676, -5.119, 11.272], [-1.379, 7.167, 11.272], [-2.956, 3.527, 11.272], [-4.532, -0.114, 11.272], [-3.875, 8.305, 11.272], [-5.452, 4.664, 11.272], [-7.028, 1.024, 11.272], [-7.947, 5.802, 11.272], [-6.568, -1.365, 9.839], [-7.488, 3.413, 9.839], [-9.064, -0.228, 9.839], [-9.984, 4.55, 9.839], [-11.56, 0.91, 9.839], [-13.136, -2.73, 9.839], [-10.64, -3.868, 9.839], [-14.056, 2.048, 9.839], [-0.92, 4.778, 9.839], [-2.496, 1.138, 9.839], [0.0, 0.0, 9.839], [-3.415, 5.916, 9.839], [-4.992, 2.275, 9.839], [-5.911, 7.053, 9.839], [-4.532, -0.114, 8.366], [-5.452, 4.664, 8.366], [-7.028, 1.024, 8.366], [-7.947, 5.802, 8.366], [-9.524, 2.162, 8.366], [-11.1, -1.479, 8.366], [-8.604, -2.616, 8.366], [-12.02, 3.299, 8.366], [-13.596, -0.341, 8.366], [-0.46, 2.389, 8.366], [-12.676, -5.119, 8.366], [-1.379, 7.167, 8.366], [-2.956, 3.527, 8.366], [-3.875, 8.305, 8.366], [-2.496, 1.138, 7.0], [-3.415, 5.916, 7.0], [-4.992, 2.275, 7.0], [-5.911, 7.053, 7.0], [-7.488, 3.413, 7.0], [-9.064, -0.228, 7.0], [-6.568, -1.365, 7.0], [-9.984, 4.55, 7.0], [-11.56, 0.91, 7.0], [-13.136, -2.73, 7.0], [-10.64, -3.868, 7.0], [-14.056, 2.048, 7.0], [-0.92, 4.778, 7.0], [0.0, 0.0, 7.0]]}, "structure_after_dft": {"cell_A": [[-1.839, 9.556, 0.0], [-14.712, -6.371, 0.0], [0.0, 0.0, 27.938]], "symbols": ["Zr", "S", "S", "Zr", "S", "S", "Zr", "S", "S", "Zr", "S", "S", "Zr", "S", "S", "Zr", "S", "S", "Zr", "S", "S", "Zr", "S", "S", "Zr", "S", "S", "Zr", "S", "S", "Zr", "S", "S", "Zr", "S", "S", "Zr", "S", "S", "Al", "Al", "Al", "Al", "Al", "Al", "Al", "Al", "Al", "Al", "Al", "Al", "Al", "Al", "Al", "Al", "Al", "Al", "Al", "Al", "Al", "Al", "Al", "Al", "Al", "Al", "Al", "Al", "Al", "Al", "Al", "Al", "Al", "Al", "Al", "Al", "Al", "Al", "Al", "Al", "Al", "Al", "Al", "Al", "Al", "Al", "Al", "Al", "Al", "Al", "Al", "Al", "Al", "Al", "Al", "Al", "Al", "Al", "Al", "Al", "Al", "Al", "Al", "Al", "Al", "Al", "Al", "Al", "Al", "Al", "Al", "Al", "Al", "Al", "Al", "Al", "Al", "Al", "Al", "Al", "Al", "Al", "Al", "Al", "Al", "Al", "Al", "Al", "Al", "Al", "Al", "Al", "Al", "Al", "Al", "Al", "Al", "Al"], "positions_A": [[-28.275, -1.588, 19.505], [-28.236, 0.524, 20.919], [-26.48, -0.536, 17.938], [-30.081, 1.578, 19.505], [-30.074, 3.698, 20.927], [-28.271, 2.706, 17.923], [-24.557, -1.609, 19.46], [-24.586, 0.537, 20.839], [-22.73, -0.575, 17.925], [-26.45, 1.627, 19.458], [-26.39, 3.727, 20.896], [-24.638, 2.65, 17.87], [-28.246, 4.786, 19.509], [-28.244, 6.918, 20.9], [-26.448, 5.849, 17.927], [-22.707, 1.538, 19.423], [-22.764, 3.677, 20.817], [-20.854, 2.565, 17.922], [-24.6, 4.787, 19.397], [-24.558, 6.888, 20.858], [-22.691, 5.798, 17.851], [-19.041, 1.537, 19.444], [-19.04, 3.656, 20.892], [-17.148, 2.627, 17.938], [-20.866, 4.682, 19.456], [-20.91, 6.831, 20.838], [-19.01, 5.701, 17.913], [-22.731, 7.924, 19.394], [-22.733, 10.041, 20.852], [-20.806, 8.975, 17.907], [-15.371, 1.542, 19.512], [-15.367, 3.662, 20.923], [-13.574, 2.613, 17.962], [-17.192, 4.727, 19.491], [-17.191, 6.853, 20.917], [-15.351, 5.855, 17.938], [-19.022, 7.87, 19.485], [-19.06, 10.002, 20.883], [-17.208, 8.93, 17.94], [-0.055, -0.012, 15.61], [-0.918, 4.877, 15.631], [-2.529, 1.299, 15.627], [-3.49, 5.944, 15.582], [-5.054, 2.321, 15.539], [-6.541, -1.369, 15.428], [-5.953, 7.118, 15.446], [-7.506, 3.406, 15.438], [-9.001, -0.274, 15.562], [-10.576, -3.891, 15.603], [-9.946, 4.467, 15.484], [-11.54, 0.76, 15.641], [-13.156, -2.82, 15.629], [-14.019, 2.075, 15.629], [-12.669, -5.135, 14.233], [-13.59, -0.357, 14.237], [-0.471, 2.4, 14.227], [-1.381, 7.196, 14.235], [-2.958, 3.591, 14.212], [-4.51, -0.037, 14.183], [-3.885, 8.339, 14.214], [-5.464, 4.676, 14.186], [-7.032, 1.022, 14.176], [-8.6, -2.636, 14.202], [-7.953, 5.797, 14.125], [-9.544, 2.086, 14.179], [-11.094, -1.532, 14.214], [-12.015, 3.257, 14.233], [-10.64, -3.868, 12.669], [-11.56, 0.91, 12.669], [-13.136, -2.73, 12.669], [-14.056, 2.048, 12.669], [-0.92, 4.778, 12.669], [-2.496, 1.138, 12.669], [0.0, 0.0, 12.669], [-3.415, 5.916, 12.669], [-4.992, 2.275, 12.669], [-6.568, -1.365, 12.669], [-5.911, 7.053, 12.669], [-7.488, 3.413, 12.669], [-9.064, -0.228, 12.669], [-9.984, 4.55, 12.669], [-8.604, -2.616, 11.259], [-9.524, 2.162, 11.259], [-11.1, -1.479, 11.259], [-12.02, 3.299, 11.259], [-13.596, -0.341, 11.259], [-0.46, 2.389, 11.259], [-12.676, -5.119, 11.259], [-1.379, 7.167, 11.259], [-2.956, 3.527, 11.259], [-4.532, -0.114, 11.259], [-3.875, 8.305, 11.259], [-5.452, 4.664, 11.259], [-7.028, 1.024, 11.259], [-7.947, 5.802, 11.259], [-6.568, -1.365, 9.857], [-7.488, 3.413, 9.857], [-9.064, -0.228, 9.857], [-9.984, 4.55, 9.857], [-11.56, 0.91, 9.857], [-13.136, -2.73, 9.857], [-10.64, -3.868, 9.857], [-14.056, 2.048, 9.857], [-0.92, 4.778, 9.857], [-2.496, 1.138, 9.857], [0.0, 0.0, 9.857], [-3.415, 5.916, 9.857], [-4.992, 2.275, 9.857], [-5.911, 7.053, 9.857], [-4.532, -0.114, 8.377], [-5.452, 4.664, 8.377], [-7.028, 1.024, 8.377], [-7.947, 5.802, 8.377], [-9.524, 2.162, 8.377], [-11.1, -1.479, 8.377], [-8.604, -2.616, 8.377], [-12.02, 3.299, 8.377], [-13.596, -0.341, 8.377], [-0.46, 2.389, 8.377], [-12.676, -5.119, 8.377], [-1.379, 7.167, 8.377], [-2.956, 3.527, 8.377], [-3.875, 8.305, 8.377], [-2.496, 1.138, 7.019], [-3.415, 5.916, 7.019], [-4.992, 2.275, 7.019], [-5.911, 7.053, 7.019], [-7.488, 3.413, 7.019], [-9.064, -0.228, 7.019], [-6.568, -1.365, 7.019], [-9.984, 4.55, 7.019], [-11.56, 0.91, 7.019], [-13.136, -2.73, 7.019], [-10.64, -3.868, 7.019], [-14.056, 2.048, 7.019], [-0.92, 4.778, 7.019], [0.0, 0.0, 7.019]]}}], "notes_on_the_results": {"why_null": "Values of electron_barrier_eV and hole_barrier_eV that aren't known to be sound are left out.", "notes": ["some of the sheet's atoms lie about a bond's length from the contact's, so mixed states may lie in its gap"]}, "run_times": ["starting structure from the learned potential PET-MAD, 2 runs (123 to 137 atoms): 81 to 114 s each on 16 vCPUs (AMD EPYC).", "r²SCAN+rVV10 relaxation in our DFT code, 2 runs (123 to 137 atoms): 320 to 570 s each on 60 vCPUs (Intel Xeon).", "r²SCAN+rVV10 single point in our DFT code, 2 runs (123 to 137 atoms): 82 to 167 s each on 60 vCPUs (AMD EPYC).", "r²SCAN+rVV10 single points on the whole and its two parts in our DFT code, 2 runs (123 to 137 atoms): 83 to 87 s each on 60 vCPUs (AMD EPYC).", "single point in r²SCAN+rVV10, in our DFT code, 2 runs (84 to 98 atoms): 32 to 65 s each on 16 vCPUs (AMD EPYC)."]}